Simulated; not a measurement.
{"formula": "La6YAg5", "space_group": "Cmmm", "property": "orbital make-up of the electronic states", "method": {"name": "r²SCAN, with Löwdin's projections of the states", "program": "our DFT code", "known_error": "In our tests on 61 crystals, our DFT code and VASP agreed within 0.05 eV on a centre and 1 point on a share nine times in ten, but another choice of orbitals often changes a share by 10 to 60% of itself, and typically moves a centre by 0.1 eV, or by 0.3 for an early metal's d and 0.7 for a metal's p."}, "notes": ["Our DFT code projects the states on free atoms' orbitals, made orthogonal by Löwdin's method, and our own script averages over energy, so counts and shares are approximate.", "A shell's centre is the mean energy of the middle 80% of its filled states, over all its element's atoms, and its marks are the means around their 10% and 90% points. Its count includes its share of the bonds, so a formally empty shell has one too.", "Energies are from the Fermi level, and states are counted down to −12 eV, or −17 for La 5d and Y 4d. A shell may have gaps between its marks, so its centre is a mean and needn't be a level. Weight in a distant band can pull a mark far out, and the centre too.", "Densities of states are of both spins, and are converged to about 5%, except beside narrow peaks and in dips. Those at the Fermi level are averaged over about 0.1 eV, so beside a steep edge they take in its tail.", "The rest of the states lies in shells that aren't named, such as most elements' outer s, or in no orbital, as between the atoms. Most metals' empty p shells aren't projected on, so their neighbours' counts and shares take in part of that weight.", "The d shells of La and Y are wide enough to take in part of the neighbours' states, so their weight in the filled states and at the Fermi level can be too high.", "The f shell of La is empty in the free atom, so its count is mixed in from other states, and its weight in the filled states and at the Fermi level depends much on the projection."], "structure": {"cell": {"a": 5.344, "b": 16.645, "c": 7.748}, "sites": [["La", "4k", 0, 0, 0.2786], ["La", "8n", 0, 0.322, 0.2452], ["Y", "2b", 0.5, 0, 0], ["Ag", "2c", 0.5, 0, 0.5], ["Ag", "4i", 0, 0.14, 0], ["Ag", "4j", 0, 0.1678, 0.5]], "relaxed_in": "r²SCAN", "starting_structure": "a calculated one from the Alexandria database"}, "values": {"filled_shells": {"La 5d": {"electrons_per_atom": 2.3, "centre_eV": -1.46, "lower_mark_eV": -4.3, "upper_mark_eV": -0.2}, "La 4f": {"electrons_per_atom": 0.1, "centre_eV": -1.33, "lower_mark_eV": -5.0, "upper_mark_eV": -0.1}, "Y 4d": {"electrons_per_atom": 1.9, "centre_eV": -1.0, "lower_mark_eV": -3.3, "upper_mark_eV": -0.2}, "Ag 4d": {"electrons_per_atom": 9.7, "centre_eV": -4.99, "lower_mark_eV": -5.3, "upper_mark_eV": -4.7}}, "states_at_the_fermi_level_per_eV_per_atom": 0.78, "mean_states_per_eV_per_atom_in_ranges_from_the_fermi_level": {"−1.5 to 0 eV": 0.77, "−0.3 to 0 eV": 0.84, "0 to 0.3 eV": 1.11, "0 to 1.5 eV": 1.38}, "shares_at_the_fermi_level_percent": {"La 5d": 66, "Y 4d": 9, "La 4f": 6, "Ag 4d": 4, "the rest": 15}, "states_at_the_fermi_level_per_eV_per_atom_of_its_element": {"La 5d": 1.03, "La 4f": 0.1, "Y 4d": 0.86, "Ag 4d": 0.071}}, "ground_state": {"method": "r²SCAN", "program": "our DFT code", "energy_above_hull_meV_per_atom": 70, "magnetic_order": "none"}, "notes_on_the_results": {"notes": ["Within 1.5 eV of the Fermi level the density of states, per eV and atom and averaged over about 0.1 eV, is highest (2.65) at the upper end of that range. Within 1.5 eV of the Fermi level it is lowest (0.37) at −1.45 eV."]}, "run_times": {"this_property": ["Our DFT code, r²SCAN single point with density of states (12 atoms, 245 k-points, 1,521-point k-mesh for the density of states): 72 s on 16 vCPUs (Intel Xeon)."]}}